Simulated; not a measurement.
{"formula": "C11H11NO3S", "space_group": "P-1", "property": "Bader charges", "method": {"name": "r²SCAN+rVV10, with Bader's analysis of the density", "program": "our DFT code", "known_error": "In our tests on over 100 crystals, our DFT code's and VASP's mean charges of an element differed by 0.01 e in the median, and by about 0.3 e at most, in perchlorates, where our DFT code's match a calculation with all the electrons."}, "notes": ["Sites are numbered by element in the order of the structure's list, and are given only where an element's atoms differ by 0.05 e or more.", "A Bader charge is not an oxidation state: in a salt it's usually smaller, and in an alloy it also counts how the atoms share the space.", "Our own script averages the atoms' charges, and gives any maximum of the density on a bond between two like atoms of a non-metal or metalloid to those atoms.", "The remaining notes are on the crystal's structure and ground state.", "In a crystal of molecules, the gap in r²SCAN+rVV10 was typically 35 to 45% narrower than by G₀W₀ in our tests."], "values": {"mean_charges_e": {"C": 0.33, "H": 0.11, "O": -1.24, "N": -1.31, "S": 0.17}, "charges_of_unlike_sites_e": {"C1": 0.41, "C2": -0.02, "C3": 0.0, "C4": -0.19, "C5": 0.35, "C6": 1.43, "C7": 0.01, "C8": -0.01, "C9": -0.02, "C10": 0.02, "C11": 1.66, "H1": 0.05, "H2": 0.03, "H3": 0.09, "H4": 0.06, "H5": 0.08, "H6": 0.05, "H7": 0.05, "H8": 0.05, "H9": 0.02, "H10": 0.06, "H11": 0.66}, "mean_basin_volumes_Å3": {"C": 8.8, "H": 5.7, "O": 16.5, "N": 10.7, "S": 26.3}}, "structure": {"cell": {"a": 7.151, "b": 7.211, "c": 10.277, "alpha": 84.33, "beta": 84.67, "gamma": 70.12}, "sites": [["C", "2i", 0.0445, 0.1792, 0.0911], ["C", "2i", 0.0559, 0.3042, 0.8277], ["C", "2i", 0.1243, 0.6335, 0.0984], ["C", "2i", 0.1286, 0.697, 0.9667], ["C", "2i", 0.1701, 0.0011, 0.3035], ["C", "2i", 0.1814, 0.7963, 0.7266], ["C", "2i", 0.1839, 0.2662, 0.4423], ["C", "2i", 0.2246, 0.1173, 0.0168], ["C", "2i", 0.2282, 0.181, 0.8847], ["C", "2i", 0.2995, 0.111, 0.346], ["C", "2i", 0.3129, 0.3783, 0.4753], ["H", "2i", 0.0631, 0.3515, 0.7247], ["H", "2i", 0.0513, 0.3691, 0.3976], ["H", "2i", 0.1002, 0.9426, 0.3889], ["H", "2i", 0.1396, 0.1928, 0.5316], ["H", "2i", 0.258, 0.5387, 0.1433], ["H", "2i", 0.259, 0.8765, 0.2471], ["H", "2i", 0.358, 0.0195, 0.0607], ["H", "2i", 0.3662, 0.135, 0.8241], ["H", "2i", 0.357, 0.1825, 0.2603], ["H", "2i", 0.4272, 0.0028, 0.3922], ["H", "2i", 0.4439, 0.5618, 0.4019], ["O", "2i", 0.2425, 0.8253, 0.6145], ["O", "2i", 0.3392, 0.5045, 0.3805], ["O", "2i", 0.3902, 0.3497, 0.5809], ["N", "2i", 0.0119, 0.1285, 0.2228], ["S", "2i", 0.3319, 0.6462, 0.853]], "relaxed_in": "r²SCAN+rVV10", "starting_structure": "a measured one from the Crystallography Open Database"}, "ground_state": {"method": "r²SCAN+rVV10", "program": "our DFT code", "energy_above_hull_meV_per_atom": 155, "magnetic_order": "none"}, "notes_on_the_results": {"notes": ["The remaining notes are on the crystal's structure and ground state.", "Its volume ends 7% smaller than in the measured structure from which it began. The calculation leaves out thermal and zero-point expansion."]}, "run_times": {"this_property": ["Our DFT code, r²SCAN+rVV10 single point with Bader charges (54 atoms, 90 k-points): 26 s on 16 vCPUs (AMD EPYC)."]}}